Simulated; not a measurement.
{"formula": "Ba3In2(PO4)4", "space_group": "P2_1/c", "property": "infrared spectrum", "method": {"name": "r²SCAN, from the harmonic vibrations at Γ and the Born charges", "program": "dft", "known_error": "In our tests of r²SCAN on 200 measured infrared and Raman lines of 41 crystals, half of the frequencies were within 1.6% and nine in ten within 7%, soft ones worst, but no intensity was compared with a measurement."}, "notes": ["By symmetry, the optical modes are 36Ag + 36Bg, seen in Raman spectra alone; and 38Au + 37Bu, seen in infrared spectra alone.", "Only a few kinds of bond are examined in naming a mode's motion, so it may also stretch others.", "The lines are at their harmonic, transverse frequencies. Stability away from Γ wasn't calculated. Intensities are areas, averaged over directions and for a mole of the formula as it's written. A relative one has the largest as 100, and is null where symmetry forbids the line. Brackets give the direction of the field that is absorbed. Only the main shares of the kinetic energy are given.", "The remaining notes are on the crystal's structure and ground state.", "The gap in r²SCAN is typically 20 to 30% too narrow, by our tests."], "values": {"infrared_active_lines": 75, "strongest_line_cm-1": 1012, "its_intensity_km_per_mol": 3283, "total_intensity_km_per_mol": 16764, "highest_polar_longitudinal_frequency_cm-1": 1131, "lines": [{"frequency_cm-1": 54, "symmetry": "Ag", "relative_intensity": null, "raman_active": true, "kinetic_energy": "Ba 84%"}, {"frequency_cm-1": 60, "symmetry": "Au (∥ b)", "relative_intensity": 2, "raman_active": false, "kinetic_energy": "Ba 55%, O 25%"}, {"frequency_cm-1": 63, "symmetry": "Bu (⊥ b)", "relative_intensity": 1, "raman_active": false, "kinetic_energy": "Ba 92%"}, {"frequency_cm-1": 63, "symmetry": "Au (∥ b)", "relative_intensity": 0, "raman_active": false, "kinetic_energy": "Ba 74%"}, {"frequency_cm-1": 70, "symmetry": "Ag", "relative_intensity": null, "raman_active": true, "kinetic_energy": "Ba 40%, O 34%, In 16%"}, {"frequency_cm-1": 76, "symmetry": "Bg", "relative_intensity": null, "raman_active": true, "kinetic_energy": "Ba 86%"}, {"frequency_cm-1": 78, "symmetry": "Au (∥ b)", "relative_intensity": 0, "raman_active": false, "kinetic_energy": "Ba 90%"}, {"frequency_cm-1": 79, "symmetry": "Bg", "relative_intensity": null, "raman_active": true, "kinetic_energy": "Ba 82%"}, {"frequency_cm-1": 81, "symmetry": "Ag", "relative_intensity": null, "raman_active": true, "kinetic_energy": "Ba 74%, In 18%"}, {"frequency_cm-1": 83, "symmetry": "Bu (⊥ b)", "relative_intensity": 1, "raman_active": false, "kinetic_energy": "Ba 82%"}, {"frequency_cm-1": 87, "symmetry": "Bg", "relative_intensity": null, "raman_active": true, "kinetic_energy": "Ba 67%, O 20%"}, {"frequency_cm-1": 89, "symmetry": "Ag", "relative_intensity": null, "raman_active": true, "kinetic_energy": "Ba 56%, O 20%, In 18%"}, {"frequency_cm-1": 91, "symmetry": "Au (∥ b)", "relative_intensity": 0, "raman_active": false, "kinetic_energy": "Ba 64%, O 28%"}, {"frequency_cm-1": 91, "symmetry": "Bg", "relative_intensity": null, "raman_active": true, "kinetic_energy": "O 39%, Ba 28%, In 23%"}, {"frequency_cm-1": 94, "symmetry": "Au (∥ b)", "relative_intensity": 0, "raman_active": false, "kinetic_energy": "O 44%, In 30%, Ba 17%"}, {"frequency_cm-1": 97, "symmetry": "Bu (⊥ b)", "relative_intensity": 3, "raman_active": false, "kinetic_energy": "Ba 72%"}, {"frequency_cm-1": 101, "symmetry": "Bu (⊥ b)", "relative_intensity": 0, "raman_active": false, "kinetic_energy": "Ba 89%"}, {"frequency_cm-1": 108, "symmetry": "Au (∥ b)", "relative_intensity": 0, "raman_active": false, "kinetic_energy": "Ba 80%"}, {"frequency_cm-1": 114, "symmetry": "Bu (⊥ b)", "relative_intensity": 2, "raman_active": false, "kinetic_energy": "Ba 56%, O 19%, In 19%"}, {"frequency_cm-1": 118, "symmetry": "Au (∥ b)", "relative_intensity": 0, "raman_active": false, "kinetic_energy": "O 60%, Ba 22%"}, {"frequency_cm-1": 119, "symmetry": "Ag", "relative_intensity": null, "raman_active": true, "kinetic_energy": "In 59%, O 25%"}, {"frequency_cm-1": 122, "symmetry": "Bu (⊥ b)", "relative_intensity": 0, "raman_active": false, "kinetic_energy": "O 59%, Ba 23%"}, {"frequency_cm-1": 123, "symmetry": "Ag", "relative_intensity": null, "raman_active": true, "kinetic_energy": "O 62%, In 19%"}, {"frequency_cm-1": 126, "symmetry": "Bg", "relative_intensity": null, "raman_active": true, "kinetic_energy": "O 46%, In 41%"}, {"frequency_cm-1": 127, "symmetry": "Au (∥ b)", "relative_intensity": 0, "raman_active": false, "kinetic_energy": "Ba 56%, O 32%"}, {"frequency_cm-1": 129, "symmetry": "Ag", "relative_intensity": null, "raman_active": true, "kinetic_energy": "O 74%"}, {"frequency_cm-1": 130, "symmetry": "Bu (⊥ b)", "relative_intensity": 1, "raman_active": false, "kinetic_energy": "Ba 42%, O 40%"}, {"frequency_cm-1": 134, "symmetry": "Ag", "relative_intensity": null, "raman_active": true, "kinetic_energy": "O 67%"}, {"frequency_cm-1": 135, "symmetry": "Bg", "relative_intensity": null, "raman_active": true, "kinetic_energy": "In 50%, O 39%"}, {"frequency_cm-1": 136, "symmetry": "Bu (⊥ b)", "relative_intensity": 6, "raman_active": false, "kinetic_energy": "O 48%, In 34%"}, {"frequency_cm-1": 145, "symmetry": "Bg", "relative_intensity": null, "raman_active": true, "kinetic_energy": "O 68%"}, {"frequency_cm-1": 146, "symmetry": "Au (∥ b)", "relative_intensity": 0, "raman_active": false, "kinetic_energy": "O 36%, Ba 33%, In 21%"}, {"frequency_cm-1": 150, "symmetry": "Au (∥ b)", "relative_intensity": 1, "raman_active": false, "kinetic_energy": "O 52%, Ba 29%"}, {"frequency_cm-1": 152, "symmetry": "Bu (⊥ b)", "relative_intensity": 9, "raman_active": false, "kinetic_energy": "O 58%, Ba 15%"}, {"frequency_cm-1": 153, "symmetry": "Ag", "relative_intensity": null, "raman_active": true, "kinetic_energy": "O 67%, P 18%", "motion": "shifts PO₄ groups"}, {"frequency_cm-1": 153, "symmetry": "Bg", "relative_intensity": null, "raman_active": true, "kinetic_energy": "O 76%"}, {"frequency_cm-1": 164, "symmetry": "Au (∥ b)", "relative_intensity": 2, "raman_active": false, "kinetic_energy": "O 57%, In 35%"}, {"frequency_cm-1": 166, "symmetry": "Bu (⊥ b)", "relative_intensity": 3, "raman_active": false, "kinetic_energy": "O 87%", "motion": "turns PO₄ groups"}, {"frequency_cm-1": 166, "symmetry": "Bg", "relative_intensity": null, "raman_active": true, "kinetic_energy": "O 55%, In 27%, P 16%"}, {"frequency_cm-1": 167, "symmetry": "Ag", "relative_intensity": null, "raman_active": true, "kinetic_energy": "O 70%, P 17%", "motion": "shifts PO₄ groups"}, {"frequency_cm-1": 171, "symmetry": "Au (∥ b)", "relative_intensity": 1, "raman_active": false, "kinetic_energy": "O 74%"}, {"frequency_cm-1": 175, "symmetry": "Ag", "relative_intensity": null, "raman_active": true, "kinetic_energy": "O 81%"}, {"frequency_cm-1": 177, "symmetry": "Au (∥ b)", "relative_intensity": 13, "raman_active": false, "kinetic_energy": "O 56%, In 20%, P 16%", "motion": "shifts PO₄ groups"}, {"frequency_cm-1": 181, "symmetry": "Bu (⊥ b)", "relative_intensity": 2, "raman_active": false, "kinetic_energy": "O 75%"}, {"frequency_cm-1": 182, "symmetry": "Bg", "relative_intensity": null, "raman_active": true, "kinetic_energy": "O 83%", "motion": "turns PO₄ groups"}, {"frequency_cm-1": 182, "symmetry": "Bu (⊥ b)", "relative_intensity": 0, "raman_active": false, "kinetic_energy": "O 55%, In 25%"}, {"frequency_cm-1": 183, "symmetry": "Au (∥ b)", "relative_intensity": 0, "raman_active": false, "kinetic_energy": "O 68%, P 24%", "motion": "shifts PO₄ groups"}, {"frequency_cm-1": 183, "symmetry": "Bg", "relative_intensity": null, "raman_active": true, "kinetic_energy": "O 65%, P 21%", "motion": "shifts PO₄ groups"}, {"frequency_cm-1": 185, "symmetry": "Ag", "relative_intensity": null, "raman_active": true, "kinetic_energy": "O 52%, In 20%, P 20%"}, {"frequency_cm-1": 199, "symmetry": "Bu (⊥ b)", "relative_intensity": 3, "raman_active": false, "kinetic_energy": "O 71%, P 16%"}, {"frequency_cm-1": 202, "symmetry": "Bu (⊥ b)", "relative_intensity": 9, "raman_active": false, "kinetic_energy": "O 55%, In 23%, P 19%", "motion": "shifts PO₄ groups"}, {"frequency_cm-1": 203, "symmetry": "Au (∥ b)", "relative_intensity": 0, "raman_active": false, "kinetic_energy": "O 60%, In 22%"}, {"frequency_cm-1": 203, "symmetry": "Ag", "relative_intensity": null, "raman_active": true, "kinetic_energy": "O 74%"}, {"frequency_cm-1": 204, "symmetry": "Bg", "relative_intensity": null, "raman_active": true, "kinetic_energy": "O 70%, P 21%", "motion": "shifts PO₄ groups"}, {"frequency_cm-1": 206, "symmetry": "Bg", "relative_intensity": null, "raman_active": true, "kinetic_energy": "O 46%, In 40%"}, {"frequency_cm-1": 212, "symmetry": "Ag", "relative_intensity": null, "raman_active": true, "kinetic_energy": "O 65%, In 30%"}, {"frequency_cm-1": 213, "symmetry": "Bg", "relative_intensity": null, "raman_active": true, "kinetic_energy": "O 83%", "motion": "turns PO₄ groups"}, {"frequency_cm-1": 213, "symmetry": "Au (∥ b)", "relative_intensity": 0, "raman_active": false, "kinetic_energy": "O 80%"}, {"frequency_cm-1": 223, "symmetry": "Bu (⊥ b)", "relative_intensity": 1, "raman_active": false, "kinetic_energy": "O 75%"}, {"frequency_cm-1": 249, "symmetry": "Bu (⊥ b)", "relative_intensity": 0, "raman_active": false, "kinetic_energy": "O 73%"}, {"frequency_cm-1": 250, "symmetry": "Au (∥ b)", "relative_intensity": 0, "raman_active": false, "kinetic_energy": "O 76%"}, {"frequency_cm-1": 251, "symmetry": "Bg", "relative_intensity": null, "raman_active": true, "kinetic_energy": "O 77%"}, {"frequency_cm-1": 255, "symmetry": "Au (∥ b)", "relative_intensity": 0, "raman_active": false, "kinetic_energy": "O 75%, In 15%"}, {"frequency_cm-1": 256, "symmetry": "Ag", "relative_intensity": null, "raman_active": true, "kinetic_energy": "O 81%"}, {"frequency_cm-1": 269, "symmetry": "Bu (⊥ b)", "relative_intensity": 15, "raman_active": false, "kinetic_energy": "O 66%, In 26%"}, {"frequency_cm-1": 271, "symmetry": "Ag", "relative_intensity": null, "raman_active": true, "kinetic_energy": "O 81%, P 15%"}, {"frequency_cm-1": 284, "symmetry": "Bg", "relative_intensity": null, "raman_active": true, "kinetic_energy": "O 67%, P 21%", "motion": "shifts PO₄ groups"}, {"frequency_cm-1": 291, "symmetry": "Ag", "relative_intensity": null, "raman_active": true, "kinetic_energy": "O 75%"}, {"frequency_cm-1": 297, "symmetry": "Au (∥ b)", "relative_intensity": 0, "raman_active": false, "kinetic_energy": "O 79%"}, {"frequency_cm-1": 317, "symmetry": "Bu (⊥ b)", "relative_intensity": 9, "raman_active": false, "kinetic_energy": "O 74%"}, {"frequency_cm-1": 325, "symmetry": "Bg", "relative_intensity": null, "raman_active": true, "kinetic_energy": "O 79%, P 19%"}, {"frequency_cm-1": 331, "symmetry": "Au (∥ b)", "relative_intensity": 7, "raman_active": false, "kinetic_energy": "O 75%, In 16%", "motion": "stretches In–O"}, {"frequency_cm-1": 341, "symmetry": "Bg", "relative_intensity": null, "raman_active": true, "kinetic_energy": "O 73%", "motion": "stretches In–O"}, {"frequency_cm-1": 341, "symmetry": "Ag", "relative_intensity": null, "raman_active": true, "kinetic_energy": "O 70%, In 17%", "motion": "stretches In–O"}, {"frequency_cm-1": 350, "symmetry": "Bu (⊥ b)", "relative_intensity": 0, "raman_active": false, "kinetic_energy": "O 83%"}, {"frequency_cm-1": 384, "symmetry": "Bg", "relative_intensity": null, "raman_active": true, "kinetic_energy": "O 96%", "motion": "bends PO₄ groups"}, {"frequency_cm-1": 389, "symmetry": "Bu (⊥ b)", "relative_intensity": 0, "raman_active": false, "kinetic_energy": "O 96%", "motion": "bends PO₄ groups"}, {"frequency_cm-1": 400, "symmetry": "Ag", "relative_intensity": null, "raman_active": true, "kinetic_energy": "O 98%", "motion": "bends PO₄ groups"}, {"frequency_cm-1": 403, "symmetry": "Au (∥ b)", "relative_intensity": 0, "raman_active": false, "kinetic_energy": "O 94%", "motion": "bends PO₄ groups"}, {"frequency_cm-1": 409, "symmetry": "Bg", "relative_intensity": null, "raman_active": true, "kinetic_energy": "O 97%", "motion": "bends PO₄ groups"}, {"frequency_cm-1": 410, "symmetry": "Ag", "relative_intensity": null, "raman_active": true, "kinetic_energy": "O 98%", "motion": "bends PO₄ groups"}, {"frequency_cm-1": 410, "symmetry": "Bu (⊥ b)", "relative_intensity": 0, "raman_active": false, "kinetic_energy": "O 96%", "motion": "bends PO₄ groups"}, {"frequency_cm-1": 418, "symmetry": "Au (∥ b)", "relative_intensity": 0, "raman_active": false, "kinetic_energy": "O 99%", "motion": "bends PO₄ groups"}, {"frequency_cm-1": 443, "symmetry": "Bg", "relative_intensity": null, "raman_active": true, "kinetic_energy": "O 97%", "motion": "bends PO₄ groups"}, {"frequency_cm-1": 443, "symmetry": "Bu (⊥ b)", "relative_intensity": 0, "raman_active": false, "kinetic_energy": "O 94%", "motion": "bends PO₄ groups"}, {"frequency_cm-1": 445, "symmetry": "Au (∥ b)", "relative_intensity": 0, "raman_active": false, "kinetic_energy": "O 96%", "motion": "bends PO₄ groups"}, {"frequency_cm-1": 454, "symmetry": "Ag", "relative_intensity": null, "raman_active": true, "kinetic_energy": "O 97%", "motion": "bends PO₄ groups"}, {"frequency_cm-1": 456, "symmetry": "Ag", "relative_intensity": null, "raman_active": true, "kinetic_energy": "O 95%", "motion": "bends PO₄ groups"}, {"frequency_cm-1": 459, "symmetry": "Bg", "relative_intensity": null, "raman_active": true, "kinetic_energy": "O 95%", "motion": "bends PO₄ groups"}, {"frequency_cm-1": 462, "symmetry": "Bu (⊥ b)", "relative_intensity": 1, "raman_active": false, "kinetic_energy": "O 98%", "motion": "bends PO₄ groups"}, {"frequency_cm-1": 465, "symmetry": "Au (∥ b)", "relative_intensity": 0, "raman_active": false, "kinetic_energy": "O 98%", "motion": "bends PO₄ groups"}, {"frequency_cm-1": 531, "symmetry": "Bu (⊥ b)", "relative_intensity": 10, "raman_active": false, "kinetic_energy": "O 69%, P 30%", "motion": "bends PO₄ groups"}, {"frequency_cm-1": 535, "symmetry": "Au (∥ b)", "relative_intensity": 0, "raman_active": false, "kinetic_energy": "O 69%, P 30%", "motion": "bends PO₄ groups"}, {"frequency_cm-1": 538, "symmetry": "Au (∥ b)", "relative_intensity": 7, "raman_active": false, "kinetic_energy": "O 72%, P 27%", "motion": "bends PO₄ groups"}, {"frequency_cm-1": 539, "symmetry": "Bu (⊥ b)", "relative_intensity": 0, "raman_active": false, "kinetic_energy": "O 72%, P 27%", "motion": "bends PO₄ groups"}, {"frequency_cm-1": 544, "symmetry": "Bg", "relative_intensity": null, "raman_active": true, "kinetic_energy": "O 76%, P 23%", "motion": "bends PO₄ groups"}, {"frequency_cm-1": 546, "symmetry": "Ag", "relative_intensity": null, "raman_active": true, "kinetic_energy": "O 73%, P 27%", "motion": "bends PO₄ groups"}, {"frequency_cm-1": 553, "symmetry": "Ag", "relative_intensity": null, "raman_active": true, "kinetic_energy": "O 78%, P 22%", "motion": "bends PO₄ groups"}, {"frequency_cm-1": 556, "symmetry": "Bg", "relative_intensity": null, "raman_active": true, "kinetic_energy": "O 78%, P 22%", "motion": "bends PO₄ groups"}, {"frequency_cm-1": 557, "symmetry": "Au (∥ b)", "relative_intensity": 4, "raman_active": false, "kinetic_energy": "O 75%, P 24%", "motion": "bends PO₄ groups"}, {"frequency_cm-1": 559, "symmetry": "Ag", "relative_intensity": null, "raman_active": true, "kinetic_energy": "O 74%, P 25%", "motion": "bends PO₄ groups"}, {"frequency_cm-1": 561, "symmetry": "Bu (⊥ b)", "relative_intensity": 0, "raman_active": false, "kinetic_energy": "O 80%, P 20%", "motion": "bends PO₄ groups"}, {"frequency_cm-1": 565, "symmetry": "Bg", "relative_intensity": null, "raman_active": true, "kinetic_energy": "O 77%, P 22%", "motion": "bends PO₄ groups"}, {"frequency_cm-1": 581, "symmetry": "Au (∥ b)", "relative_intensity": 2, "raman_active": false, "kinetic_energy": "O 73%, P 25%", "motion": "bends PO₄ groups"}, {"frequency_cm-1": 581, "symmetry": "Bu (⊥ b)", "relative_intensity": 11, "raman_active": false, "kinetic_energy": "O 72%, P 27%", "motion": "bends PO₄ groups"}, {"frequency_cm-1": 584, "symmetry": "Ag", "relative_intensity": null, "raman_active": true, "kinetic_energy": "O 72%, P 27%", "motion": "bends PO₄ groups"}, {"frequency_cm-1": 594, "symmetry": "Bg", "relative_intensity": null, "raman_active": true, "kinetic_energy": "O 75%, P 24%", "motion": "bends PO₄ groups"}, {"frequency_cm-1": 597, "symmetry": "Au (∥ b)", "relative_intensity": 3, "raman_active": false, "kinetic_energy": "O 75%, P 25%", "motion": "bends PO₄ groups"}, {"frequency_cm-1": 599, "symmetry": "Bu (⊥ b)", "relative_intensity": 6, "raman_active": false, "kinetic_energy": "O 78%, P 21%", "motion": "bends PO₄ groups"}, {"frequency_cm-1": 604, "symmetry": "Ag", "relative_intensity": null, "raman_active": true, "kinetic_energy": "O 77%, P 23%", "motion": "bends PO₄ groups"}, {"frequency_cm-1": 610, "symmetry": "Bg", "relative_intensity": null, "raman_active": true, "kinetic_energy": "O 78%, P 21%", "motion": "bends PO₄ groups"}, {"frequency_cm-1": 617, "symmetry": "Au (∥ b)", "relative_intensity": 1, "raman_active": false, "kinetic_energy": "O 73%, P 25%", "motion": "bends PO₄ groups"}, {"frequency_cm-1": 622, "symmetry": "Bu (⊥ b)", "relative_intensity": 8, "raman_active": false, "kinetic_energy": "O 75%, P 23%", "motion": "bends PO₄ groups"}, {"frequency_cm-1": 623, "symmetry": "Ag", "relative_intensity": null, "raman_active": true, "kinetic_energy": "O 75%, P 24%", "motion": "bends PO₄ groups"}, {"frequency_cm-1": 623, "symmetry": "Bg", "relative_intensity": null, "raman_active": true, "kinetic_energy": "O 78%, P 21%", "motion": "bends PO₄ groups"}, {"frequency_cm-1": 936, "symmetry": "Au (∥ b)", "relative_intensity": 3, "raman_active": false, "kinetic_energy": "O 69%, P 30%", "motion": "stretches P–O antisymmetrically"}, {"frequency_cm-1": 936, "symmetry": "Ag", "relative_intensity": null, "raman_active": true, "kinetic_energy": "O 68%, P 32%", "motion": "stretches P–O antisymmetrically"}, {"frequency_cm-1": 944, "symmetry": "Bu (⊥ b)", "relative_intensity": 17, "raman_active": false, "kinetic_energy": "O 81%, P 18%", "motion": "stretches P–O"}, {"frequency_cm-1": 955, "symmetry": "Au (∥ b)", "relative_intensity": 31, "raman_active": false, "kinetic_energy": "O 74%, P 26%", "motion": "stretches P–O"}, {"frequency_cm-1": 956, "symmetry": "Ag", "relative_intensity": null, "raman_active": true, "kinetic_energy": "O 74%, P 26%", "motion": "stretches P–O"}, {"frequency_cm-1": 957, "symmetry": "Bg", "relative_intensity": null, "raman_active": true, "kinetic_energy": "O 95%", "motion": "stretches P–O"}, {"frequency_cm-1": 959, "symmetry": "Bu (⊥ b)", "relative_intensity": 0, "raman_active": false, "kinetic_energy": "O 98%", "motion": "stretches P–O symmetrically"}, {"frequency_cm-1": 961, "symmetry": "Bg", "relative_intensity": null, "raman_active": true, "kinetic_energy": "O 96%", "motion": "stretches P–O symmetrically"}, {"frequency_cm-1": 962, "symmetry": "Au (∥ b)", "relative_intensity": 6, "raman_active": false, "kinetic_energy": "O 97%", "motion": "stretches P–O symmetrically"}, {"frequency_cm-1": 969, "symmetry": "Ag", "relative_intensity": null, "raman_active": true, "kinetic_energy": "O 97%", "motion": "stretches P–O symmetrically"}, {"frequency_cm-1": 979, "symmetry": "Bu (⊥ b)", "relative_intensity": 43, "raman_active": false, "kinetic_energy": "O 71%, P 29%", "motion": "stretches P–O antisymmetrically"}, {"frequency_cm-1": 979, "symmetry": "Bg", "relative_intensity": null, "raman_active": true, "kinetic_energy": "O 62%, P 38%", "motion": "stretches P–O antisymmetrically"}, {"frequency_cm-1": 988, "symmetry": "Au (∥ b)", "relative_intensity": 39, "raman_active": false, "kinetic_energy": "O 76%, P 24%", "motion": "stretches P–O"}, {"frequency_cm-1": 989, "symmetry": "Ag", "relative_intensity": null, "raman_active": true, "kinetic_energy": "O 72%, P 28%", "motion": "stretches P–O"}, {"frequency_cm-1": 994, "symmetry": "Bg", "relative_intensity": null, "raman_active": true, "kinetic_energy": "O 60%, P 40%", "motion": "stretches P–O antisymmetrically"}, {"frequency_cm-1": 997, "symmetry": "Bu (⊥ b)", "relative_intensity": 15, "raman_active": false, "kinetic_energy": "O 64%, P 36%", "motion": "stretches P–O antisymmetrically"}, {"frequency_cm-1": 1007, "symmetry": "Ag", "relative_intensity": null, "raman_active": true, "kinetic_energy": "O 62%, P 38%", "motion": "stretches P–O antisymmetrically"}, {"frequency_cm-1": 1012, "symmetry": "Bu (⊥ b)", "relative_intensity": 100, "raman_active": false, "kinetic_energy": "O 62%, P 38%", "motion": "stretches P–O antisymmetrically"}, {"frequency_cm-1": 1038, "symmetry": "Au (∥ b)", "relative_intensity": 2, "raman_active": false, "kinetic_energy": "O 58%, P 42%", "motion": "stretches P–O antisymmetrically"}, {"frequency_cm-1": 1042, "symmetry": "Ag", "relative_intensity": null, "raman_active": true, "kinetic_energy": "O 61%, P 39%", "motion": "stretches P–O antisymmetrically"}, {"frequency_cm-1": 1042, "symmetry": "Bg", "relative_intensity": null, "raman_active": true, "kinetic_energy": "O 60%, P 40%", "motion": "stretches P–O antisymmetrically"}, {"frequency_cm-1": 1058, "symmetry": "Au (∥ b)", "relative_intensity": 15, "raman_active": false, "kinetic_energy": "O 58%, P 42%", "motion": "stretches P–O antisymmetrically"}, {"frequency_cm-1": 1061, "symmetry": "Bu (⊥ b)", "relative_intensity": 56, "raman_active": false, "kinetic_energy": "O 58%, P 42%", "motion": "stretches P–O antisymmetrically"}, {"frequency_cm-1": 1061, "symmetry": "Bg", "relative_intensity": null, "raman_active": true, "kinetic_energy": "O 59%, P 41%", "motion": "stretches P–O antisymmetrically"}, {"frequency_cm-1": 1065, "symmetry": "Ag", "relative_intensity": null, "raman_active": true, "kinetic_energy": "O 57%, P 43%", "motion": "stretches P–O antisymmetrically"}, {"frequency_cm-1": 1087, "symmetry": "Au (∥ b)", "relative_intensity": 21, "raman_active": false, "kinetic_energy": "O 56%, P 44%", "motion": "stretches P–O antisymmetrically"}, {"frequency_cm-1": 1091, "symmetry": "Bg", "relative_intensity": null, "raman_active": true, "kinetic_energy": "O 59%, P 41%", "motion": "stretches P–O antisymmetrically"}, {"frequency_cm-1": 1096, "symmetry": "Ag", "relative_intensity": null, "raman_active": true, "kinetic_energy": "O 58%, P 42%", "motion": "stretches P–O antisymmetrically"}, {"frequency_cm-1": 1102, "symmetry": "Bg", "relative_intensity": null, "raman_active": true, "kinetic_energy": "O 57%, P 43%", "motion": "stretches P–O antisymmetrically"}, {"frequency_cm-1": 1107, "symmetry": "Bu (⊥ b)", "relative_intensity": 4, "raman_active": false, "kinetic_energy": "O 60%, P 40%", "motion": "stretches P–O antisymmetrically"}, {"frequency_cm-1": 1109, "symmetry": "Au (∥ b)", "relative_intensity": 0, "raman_active": false, "kinetic_energy": "O 61%, P 39%", "motion": "stretches P–O antisymmetrically"}, {"frequency_cm-1": 1117, "symmetry": "Bu (⊥ b)", "relative_intensity": 0, "raman_active": false, "kinetic_energy": "O 57%, P 43%", "motion": "stretches P–O antisymmetrically"}]}, "structure": {"cell": {"a": 8.781, "b": 9.673, "c": 9.177, "beta": 114.71}, "sites": [["Ba", "2a", 0, 0, 0], ["Ba", "4e", 0.2705, 0.1823, 0.4373], ["In", "4e", 0.2593, 0.6292, 0.2601], ["P", "4e", 0.0432, 0.6308, 0.8623], ["P", "4e", 0.4157, 0.5855, 0.679], ["O", "4e", 0.0356, -0.0085, 0.7193], ["O", "4e", 0.0849, 0.7039, 0.733], ["O", "4e", 0.081, 0.221, 0.6046], ["O", "4e", 0.2019, 0.5918, 0.0118], ["O", "4e", 0.2942, 0.623, 0.5063], ["O", "4e", 0.341, 0.0366, 0.232], ["O", "4e", 0.4068, 0.0554, 0.8098], ["O", "4e", 0.4396, 0.7131, 0.7908]], "relaxed_in": "r²SCAN", "starting_structure": "a calculated one from the Materials Project"}, "ground_state": {"method": "r²SCAN", "program": "dft", "energy_above_hull_meV_per_atom": 0, "magnetic_order": "none"}, "notes_on_the_results": {"notes": ["The Born charges, as means over directions and each element's atoms, are 2.73 for Ba, 3.53 for In, 3.49 for P and −1.82 for O. A line's dipole needn't follow from the mean Born charges, since their principal values run from −2.93 to −1.06 for O."]}, "run_times": {"this_property": ["r²SCAN DFPT Γ-point phonons, permittivity and Born charges with their ground state (50 atoms, 16 k-points, further k-points of its own for the field's response): 3.4 min on 16 vCPUs (AMD EPYC)."]}}